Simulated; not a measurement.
{"formula": "Pd5AlSi", "space_group": "P4/mmm", "property": "surface energy and work function", "of": {"face": "(1 0 1)", "termination": "half a plane of Pd, with Pd at 0.72 Å and Pd at 0.97 Å beneath it as cut"}, "method": {"name": "r²SCAN on a slab", "program": "dft", "known_error": "In our r²SCAN tests, work functions were 0.2 eV too low on average and up to 0.7 (37 faces of 16 crystals), and five elements' mean surface energies within 21% of measurement; compounds' are untested."}, "notes": ["The surface stress is rough: in our test on one face of a metal, it went from 0.8 to 1.9 N/m with the mesh and the thickness.", "The cut leaves half of one plane on each side, and a face that ends in a whole plane can have very different values.", "The cut breaks 29.4 Pd–Pd (2.75 to 2.87 Å), 13.1 Pd–Al (2.75 to 2.78 Å) and 6.5 Pd–Si (2.43 Å) bonds per nm², for the two new faces together.", "The slab is bare and stoichiometric. A learned potential (PET-OMat) chose its cut and starting positions, from which r²SCAN relaxed it. A reconstruction may have been missed, and no other thickness was tried."], "values": {"surface_energy_J_per_m2": 1.58, "work_function_eV": 4.46, "tensile_surface_stress_averaged_over_directions_N_per_m": 1.8, "outer_atoms_move_out_from_slab_middle_A": {"Pd": -0.18}}, "structure": {"cell": {"a": 3.926, "c": 6.729}, "sites": [["Pd", "1a", 0, 0, 0], ["Pd", "4i", 0, 0.5, 0.2866], ["Al", "1c", 0.5, 0.5, 0], ["Si", "1b", 0, 0, 0.5]], "relaxed_in": "r²SCAN", "starting_structure": "a calculated one from the Alexandria database", "slab": {"atoms": 56, "thickness_A": 13.6, "surface_cell": {"a": 7.79, "b": 7.85, "gamma": 90.0}}}, "ground_state": {"method": "r²SCAN", "program": "dft", "energy_above_hull_meV_per_atom": 22, "magnetic_order": "none"}, "notes_on_the_results": {"notes": ["Another cut of this face gives 1.6 J/m², as the mean of its two sides."]}, "run_times": {"this_property": ["The learned potential PET-OMat, first guess at the structure, which DFT may not use (7 atoms): 9 s on 4 vCPUs (AMD EPYC).", "The learned potential PET-OMat, screening and relaxations of candidate slabs, 3 runs (at most 112 atoms): from 57 s (1 face) to 4.3 min (13 faces) on 16 vCPUs (AMD EPYC), summing to 6.2 min.", "r²SCAN relaxation in a fixed cell, 5 runs (cell with vacuum): from 22 s (28 atoms, 49 k-points, 4 steps) to 50 s (28 atoms, 60 k-points, 5 steps) on 16 vCPUs, summing to 3.2 min.", "r²SCAN single point, 8 runs: from 17 s (28 atoms, 100 k-points, cell with vacuum) to 97 s (28 atoms, 98 k-points, cell with vacuum) on 16 vCPUs, summing to 6.8 min.", "r²SCAN single point, 2 runs (7 atoms): 45 s (2,142 k-points) and 72 s (1,960 k-points) on 4 vCPUs (Intel Xeon).", "Together these used 4.5 vCPU-hours.", "These runs were for 5 cuts of its faces together."]}}